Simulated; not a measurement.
{"material": "amorphous SiO₂/largely crystalline HfO₂ with an oxide layer of Nd", "family": "dipole layers between amorphous silica and largely crystalline hafnia", "design": {"dopant": "Nd", "codopant": null, "share": 50}, "added_cations_1e14_per_cm2": {"Nd": 7.26}, "method": "Learned potentials made this structure. NEP89 quenched the two films, and PET-MAD relaxed them, and then, with every mass set to 25 u, melted the middle of the stack at 5000 K, held it at 3200 K for 4.5 ps, cooled it to 1400 K in 9 ps and then to 100 K, and relaxed it. r²SCAN in our DFT code at 500 eV (PAW, Γ point, dipole correction) then relaxed it for up to 12 steps, towards 0.12 eV/Å. Atoms tagged 0 stayed where the potentials put them, and those tagged 2 moved as one body. The undoped stacks' and crystalline oxides' values were calculated beforehand in our DFT code, with the same PAW files. A threshold shift is the vacuum step of a blank, which is the same stack with a layer of HfO₂, less this stack's. The learned potential is poor for open 4f shells, so it melted La in place of Nd, and only the DFT relaxation tells the two apart. There Nd is trivalent, with its 4f electrons held in the core, so their levels are left out of the gap.", "check_against_measurements": "This method missed its check: for six elements, differences between mean shifts were 0.32 V off, where 0.25 was allowed and predicting no change gives 0.44. That supports a large change's direction, and not its size. The other quantities are unchecked. No measured shift was compared for Nd.", "limits": "There is no silicon channel, gate metal or fixed charge, and the layer was put at the interface by hand. The potentials have no explicit long-range electrostatics. PET-MAD's energies favour large dipoles more than r²SCAN's do, so it probably exaggerates differences between layers. The slab's free faces can set its gap. The melt's height is fixed by an assumed volume for each oxide, which the added thickness mostly repeats.", "note": "This is one small glass. Its step scatters from glass to glass by 0.6 to 1.2 V, depending on the layer, so only the mean of many is a prediction. A state's shares are as our DFT code divides it among the atoms, and another division would give other shares.", "caution": "Some of these results are doubtful; see the notes after them.", "zero_of_the_shifts": "The blank only adds HfO₂ to HfO₂, which should shift nothing, yet its vacuum step lies 0.26 ± 0.05 V from that of the stack with no layer, for an unknown cause. So the zero of these shifts is unsure by about that much, and those from the blank were mostly more negative than the measured ones.", "threshold_shift_of_all_cells_V": {"mean": -0.508, "standard_error": 0.069, "cells": 127, "mean_from_the_stack_with_no_layer": -0.242}, "r2SCAN": {"vacuum_step_hafnia_less_silica_eV": -1.593, "slab_gap_eV": 0.51, "highest_filled_state_shares": {"Si": 0.03, "O": 0.94, "Hf": 0.02, "Nd": 0.01}, "lowest_empty_state_shares": {"Si": 0.0, "O": 0.96, "Hf": 0.03, "Nd": 0.01}, "threshold_shift_V": 0.22, "largest_force_left_eV_per_angstrom": 2.236, "dopants": {"Nd": {"effective_coordination_number": 5.92, "oxygen_bond_angstrom": 2.438, "share_of_its_oxygens_on_Si": 0.53, "share_of_its_oxygens_on_Hf": 0.64}}, "Si_O_Si_bridges": 38, "oxygens_on_one_Si": 18, "O_O_bonds": 0}, "structure_from_the_learned_potentials": {"cell_angstrom": [10.5, 10.5, 29.0], "elements": "Si Si Si O Si O Si O O O O Si Si Si Si O O Si O Si Si O O Si O Si O O Si O O Si O Si O Si Si O Si Si Si O O O O O O O O Si O O O O Si O O O O O O O O O O O O O O O O O O Hf Hf O O O O O O O O O Hf O O O O O O O O Hf O O O Hf O Hf O O Hf O Hf Hf Hf O O O Hf O O Hf Hf O O Hf O O Hf Hf O O O Hf Hf O O Hf Hf O Hf O O O O Hf Hf O O Hf O O O Nd Nd O O Nd O Nd O O O O O Nd Nd O Nd O O Nd", "tags": "10111100011101110101110110100110100001000111000001010100100100000101011121111211211122212221211122121122112222222211222211212111121121211212122111111111111111111111", "positions_angstrom": [[8.634, 6.919, 11.958], [4.583, 10.281, 6.014], [4.534, 6.098, 10.525], [7.316, 0.198, 12.462], [10.325, 0.134, 10.495], [8.324, 3.891, 9.964], [7.96, 3.932, 8.399], [3.571, 0.845, 5.256], [2.392, 4.998, 7.518], [1.522, 2.755, 13.565], [5.71, 6.73, 9.576], [6.783, 3.975, 15.451], [2.43, 1.911, 5.773], [2.649, 0.914, 10.442], [4.726, 2.892, 10.393], [2.769, 10.263, 11.55], [4.439, 0.126, 7.616], [0.762, 4.131, 13.087], [9.932, 1.533, 7.272], [8.693, 3.938, 11.563], [6.738, 1.659, 12.367], [4.319, 6.796, 11.937], [4.771, 2.489, 8.794], [2.122, 8.161, 15.395], [4.796, 4.488, 10.637], [3.667, 1.329, 8.418], [3.125, 6.356, 9.656], [2.744, 3.464, 5.344], [8.448, 7.494, 6.57], [6.251, 2.588, 16.275], [3.314, 2.344, 11.061], [3.612, 7.319, 6.301], [10.112, 7.339, 12.449], [7.721, 10.218, 5.832], [0.664, 5.128, 5.652], [2.115, 6.365, 8.349], [6.062, 6.389, 8.039], [7.945, 2.771, 12.373], [2.249, 4.91, 5.893], [8.604, 1.15, 8.126], [9.87, 1.815, 5.668], [1.073, 1.086, 10.051], [0.088, 9.084, 9.895], [8.757, 7.174, 10.295], [9.361, 3.34, 5.331], [0.924, 1.578, 5.203], [7.606, 2.42, 7.941], [9.434, 7.773, 7.848], [8.337, 8.736, 5.53], [9.956, 7.689, 9.352], [4.711, 6.505, 7.179], [10.398, 4.888, 14.201], [7.852, 10.403, 7.445], [5.948, 2.067, 10.991], [9.651, 4.77, 6.074], [9.295, 4.494, 7.647], [0.73, 6.63, 9.203], [6.132, 10.405, 5.487], [3.072, 6.178, 5.244], [8.177, 5.375, 12.086], [4.128, 8.732, 5.714], [7.008, 7.414, 7.264], [8.808, 6.131, 5.74], [6.715, 4.896, 8.029], [2.352, 7.602, 7.31], [10.317, 0.051, 12.092], [8.712, 0.802, 5.089], [7.573, 7.764, 12.844], [2.51, 1.845, 7.4], [9.049, 0.741, 9.632], [5.937, 4.582, 14.228], [10.304, 3.851, 11.766], [8.636, 1.684, 23.838], [2.758, 5.765, 16.915], [8.821, 0.064, 19.649], [9.677, 7.006, 18.069], [4.543, 1.714, 20.265], [8.605, 3.434, 21.883], [7.384, 1.596, 20.207], [10.19, 1.116, 15.418], [0.951, 8.67, 23.911], [4.553, 5.186, 20.267], [9.642, 3.134, 17.685], [9.453, 5.166, 20.194], [4.76, 5.172, 22.368], [8.639, 8.676, 23.847], [8.603, 10.423, 21.891], [4.368, 6.861, 18.079], [5.88, 3.425, 22.071], [3.39, 1.676, 23.85], [8.608, 6.934, 21.882], [1.188, 7.056, 16.248], [0.635, 6.928, 22.082], [3.33, 3.45, 19.747], [3.425, 7.188, 15.347], [7.075, 5.213, 16.514], [3.391, 8.667, 23.838], [7.349, 6.925, 23.464], [4.394, 4.874, 16.353], [10.015, 5.18, 22.369], [6.796, 6.619, 18.946], [4.525, 9.7, 14.295], [7.344, 3.43, 23.464], [3.356, 6.906, 21.89], [5.737, 5.112, 18.048], [3.269, 6.92, 19.79], [10.016, 8.675, 22.381], [3.35, 10.429, 21.893], [3.351, 3.416, 21.884], [3.389, 5.163, 23.844], [10.016, 1.678, 22.376], [0.949, 1.678, 23.906], [0.946, 5.178, 23.902], [7.347, 10.427, 23.472], [0.194, 8.667, 17.423], [10.407, 10.436, 18.302], [0.628, 3.428, 22.085], [2.1, 10.423, 23.481], [6.2, 8.673, 23.895], [0.629, 10.425, 22.098], [8.818, 3.292, 19.65], [5.317, 0.735, 15.159], [6.194, 5.176, 23.893], [1.682, 4.26, 16.254], [8.636, 5.184, 23.835], [5.846, 8.522, 18.239], [6.051, 1.792, 18.735], [8.306, 3.458, 15.174], [9.953, 1.719, 20.297], [2.099, 6.919, 23.475], [8.613, 7.103, 19.709], [4.52, 8.561, 20.154], [4.759, 1.677, 22.374], [9.778, 8.71, 20.316], [6.197, 1.682, 23.897], [2.132, 2.045, 19.004], [7.521, 8.994, 19.234], [4.767, 8.671, 22.371], [8.468, 1.689, 16.198], [5.875, 10.426, 22.087], [1.971, 8.192, 19.004], [2.1, 3.424, 23.472], [5.881, 6.922, 22.073], [5.071, 0.011, 18.064], [7.335, 0.37, 15.207], [1.273, 2.042, 16.853], [8.909, 9.607, 13.808], [4.639, 3.316, 18.319], [7.039, 3.739, 18.866], [5.591, 7.592, 14.282], [1.96, 9.478, 16.348], [3.753, 3.801, 14.199], [3.447, 1.687, 15.321], [7.834, 0.931, 17.941], [6.18, 8.302, 16.359], [2.05, 5.116, 12.734], [1.68, 8.584, 13.904], [1.844, 7.298, 11.96], [2.034, 0.458, 13.657], [9.591, 8.754, 15.86], [2.921, 10.366, 19.505], [5.563, 1.902, 13.533], [2.379, 5.202, 18.884], [9.73, 5.262, 16.232]]}, "structure_after_r2SCAN": {"cell_angstrom": [10.5, 10.5, 29.0], "elements": "Si Si Si O Si O Si O O O O Si Si Si Si O O Si O Si Si O O Si O Si O O Si O O Si O Si O Si Si O Si Si Si O O O O O O O O Si O O O O Si O O O O O O O O O O O O O O O O O O Hf Hf O O O O O O O O O Hf O O O O O O O O Hf O O O Hf O Hf O O Hf O Hf Hf Hf O O O Hf O O Hf Hf O O Hf O O Hf Hf O O O Hf Hf O O Hf Hf O Hf O O O O Hf Hf O O Hf O O O Nd Nd O O Nd O Nd O O O O O Nd Nd O Nd O O Nd", "tags": "10111100011101110101110110100110100001000111000001010100100100000101011121111211211122212221211122121122112222222211222211212111121121211212122111111111111111111111", "positions_angstrom": [[8.68, 6.94, 11.88], [4.583, 10.281, 6.014], [4.502, 6.071, 10.507], [7.3, 0.163, 12.175], [10.376, 0.184, 10.394], [8.375, 3.903, 9.956], [7.96, 3.932, 8.399], [3.571, 0.845, 5.256], [2.392, 4.998, 7.518], [1.515, 2.901, 13.713], [5.709, 6.664, 9.594], [7.115, 4.319, 14.864], [2.43, 1.911, 5.773], [2.7, 0.764, 10.346], [4.726, 2.854, 10.389], [2.741, 9.98, 11.309], [4.439, 0.126, 7.616], [0.932, 4.259, 12.968], [9.932, 1.533, 7.272], [8.802, 3.921, 11.525], [6.792, 1.674, 12.238], [4.341, 6.896, 11.877], [4.771, 2.489, 8.794], [2.107, 8.56, 15.063], [4.651, 4.447, 10.723], [3.667, 1.329, 8.418], [3.112, 6.378, 9.668], [2.744, 3.464, 5.344], [8.448, 7.494, 6.57], [6.599, 3.037, 15.851], [3.418, 2.104, 11.164], [3.612, 7.319, 6.301], [10.102, 7.565, 12.331], [7.721, 10.218, 5.832], [0.664, 5.128, 5.652], [2.115, 6.365, 8.349], [6.062, 6.389, 8.039], [8.069, 2.71, 12.313], [2.249, 4.91, 5.893], [8.604, 1.15, 8.126], [9.87, 1.815, 5.668], [1.152, 1.082, 9.939], [0.08, 9.118, 9.861], [8.731, 7.185, 10.239], [9.361, 3.34, 5.331], [0.924, 1.578, 5.203], [7.606, 2.42, 7.941], [9.434, 7.773, 7.848], [8.337, 8.736, 5.53], [9.961, 7.707, 9.335], [4.711, 6.505, 7.179], [10.712, 5.34, 13.923], [7.852, 10.403, 7.445], [6.08, 2.167, 10.86], [9.651, 4.77, 6.074], [9.295, 4.494, 7.647], [0.75, 6.664, 9.248], [6.132, 10.405, 5.487], [3.072, 6.178, 5.244], [8.362, 5.378, 12.081], [4.128, 8.732, 5.714], [7.008, 7.414, 7.264], [8.808, 6.131, 5.74], [6.715, 4.896, 8.029], [2.352, 7.602, 7.31], [10.392, 0.221, 11.991], [8.712, 0.802, 5.089], [7.599, 7.792, 12.755], [2.51, 1.845, 7.4], [9.062, 0.782, 9.63], [6.173, 4.648, 13.631], [10.411, 3.81, 11.756], [8.975, 2.293, 23.15], [2.926, 6.139, 16.309], [9.078, 0.689, 19.016], [9.618, 7.678, 17.298], [4.858, 2.322, 19.568], [8.944, 4.044, 21.195], [7.687, 2.26, 19.505], [10.344, 0.954, 14.967], [1.29, 9.279, 23.223], [4.875, 5.796, 19.564], [9.841, 3.498, 17.111], [9.697, 5.797, 19.437], [5.099, 5.781, 21.679], [8.978, 9.285, 23.159], [8.942, 11.032, 21.203], [4.549, 7.437, 17.371], [6.219, 4.034, 21.383], [3.729, 2.286, 23.161], [8.947, 7.543, 21.194], [1.302, 7.528, 16.093], [0.974, 7.537, 21.394], [3.58, 4.04, 19.095], [3.28, 7.485, 14.641], [7.349, 5.685, 15.79], [3.73, 9.276, 23.15], [7.688, 7.534, 22.776], [4.647, 5.456, 15.627], [10.355, 5.789, 21.681], [6.984, 7.242, 18.167], [4.355, 9.945, 13.854], [7.683, 4.039, 22.776], [3.695, 7.515, 21.201], [5.962, 5.677, 17.326], [3.569, 7.472, 19.147], [10.355, 9.284, 21.692], [3.689, 11.038, 21.205], [3.69, 4.025, 21.196], [3.728, 5.772, 23.156], [10.355, 2.287, 21.688], [1.288, 2.287, 23.218], [1.285, 5.787, 23.213], [7.686, 11.036, 22.784], [0.593, 9.181, 17.448], [10.852, 11.128, 17.822], [0.967, 4.037, 21.397], [2.439, 11.032, 22.793], [6.539, 9.282, 23.207], [0.968, 11.034, 21.41], [9.044, 3.872, 19.045], [5.371, 0.644, 15.014], [6.534, 5.785, 23.205], [1.841, 4.604, 15.956], [8.975, 5.793, 23.146], [6.066, 9.097, 17.722], [6.322, 2.442, 18.038], [8.661, 3.791, 14.697], [10.222, 2.321, 19.648], [2.438, 7.528, 22.786], [8.731, 7.679, 19.075], [4.841, 9.164, 19.436], [5.098, 2.286, 21.685], [10.118, 9.232, 19.446], [6.536, 2.292, 23.208], [2.437, 2.613, 18.365], [7.661, 9.574, 18.86], [5.106, 9.28, 21.683], [8.628, 1.935, 15.6], [6.214, 11.036, 21.399], [2.22, 8.857, 18.634], [2.439, 4.033, 22.784], [6.22, 7.531, 21.385], [5.258, 0.632, 17.344], [7.488, 0.716, 14.656], [1.455, 2.347, 16.313], [9.009, 9.692, 13.418], [4.852, 3.937, 17.63], [7.287, 4.384, 18.204], [5.495, 7.882, 13.779], [2.236, 9.882, 16.011], [4.072, 3.807, 13.882], [3.596, 1.84, 15.118], [8.013, 1.253, 17.332], [6.121, 9.124, 15.75], [2.266, 5.069, 12.446], [1.389, 8.943, 13.676], [1.869, 7.378, 11.925], [2.272, 0.596, 13.365], [9.902, 9.856, 15.768], [3.299, 11.028, 18.879], [5.605, 1.939, 13.356], [2.598, 5.807, 18.353], [9.933, 5.555, 15.933]]}, "notes_on_the_results": {"known_limit": "Where our DFT code holds a lanthanide's 4f shell in the core, it uses pslibrary's PAW files with an added f projector. That projector was set by agreement with VASP, so a repeat in VASP isn't wholly independent. "}, "run_times": ["melt and quench of 2 cells with the learned potential PET-MAD, 64 runs (164 atoms): 2,869 to 5,592 s each on 4 vCPUs (AMD EPYC, Intel Xeon).", "r²SCAN relaxation in our DFT code, 127 runs (164 atoms): 146 to 1,504 s each on 16 vCPUs (AMD EPYC, Intel Xeon).", "HSE06 single point in our DFT code, 4 runs (164 atoms): 504 to 680 s each on 16 vCPUs (AMD EPYC, Intel Xeon)."]}